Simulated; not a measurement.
{"formula": "Tl2UBr8", "space_group": "C2/m", "property": "band gap", "method": {"name": "HSE06, without phonons or spin–orbit coupling", "program": "dft", "known_error": "In our tests HSE06 left no gap in two magnets that are measured to have one of about 1 eV or more."}, "notes": ["The calculation keeps the crystal's symmetry, so it could miss a gap that needs orbitals or charges to order, or atoms to pair.", "The remaining notes are on the crystal's structure and ground state.", "A partly filled 5f shell has several states in r²SCAN, and a calculation can end in one that is up to 0.1 eV per atom above the lowest, with another gap and another ranking of the magnetic orders.", "The ground state's moments on uranium are the spins alone, without the orbital moments that spin–orbit coupling brings. The real moments on uranium, and their order, may be quite different, or they may vanish.", "r²SCAN+rVV10 can give a metal moments that are too large, or that the real one lacks, and can choose the wrong order."], "caution": "The crystal's structure or ground state is in some doubt; see the notes after the results.", "structure": {"cell": {"a": 13.344, "b": 10.076, "c": 6.002, "beta": 94.19}, "sites": [["Tl", "4i", 0.3913, 0, 0.2205], ["U", "2a", 0, 0, 0], ["Br", "4i", 0.1582, 0, 0.2985], ["Br", "4i", 0.3798, 0, 0.723], ["Br", "8j", 0.0936, 0.1882, 0.7737]], "relaxed_in": "r²SCAN+rVV10", "starting_structure": "a calculated one from the Alexandria database"}, "values": {"band_gap_eV": 0.0}, "ground_state": {"method": "r²SCAN+rVV10", "program": "dft", "energy_above_hull_meV_per_atom": 79, "band_gap_eV": 0.0, "band_gap_with_spin_orbit_eV": 0.0, "magnetic_order": "antiferromagnetic", "kind_of_order_is_decided_in_this_method": false}, "notes_on_the_results": {"notes": ["The remaining notes are on the crystal's structure and ground state.", "The crystal's strongest bonds, judged by their lengths, formed chains before its relaxation, and now form a three-dimensional network.", "The magnetic order is undecided, since the lowest states are too close to rank with confidence.", "The ground state's Fermi level lies about 0.4 eV below a gap of about 0.6 eV, with 2 holes between them for every 22 atoms. r²SCAN puts the filled 5f levels of uranium too high and the empty ones too low, which can close a gap. Such salts are usually insulators, so the real crystal may well have a gap."]}, "run_times": {"this_property": ["HSE06 single point with band energies (22 atoms, 12 k-points, bands at 12 k-points, spin-polarised): 25 min on 32 vCPUs (Intel Xeon).", "PBEsol+U single point, with its SCF unconverged (22 atoms, 4 k-points, spin-polarised): 2.9 min on 4 vCPUs (Intel Xeon).", "PBEsol+U single point, 3 runs (22 atoms, 4 k-points, spin-polarised): 39 to 99 s each on 4 vCPUs (Intel Xeon), summing to 3.3 min.", "PBEsol+U search for the lowest filling of the orbitals (22 atoms, 4 k-points, spin-polarised, light settings): 6.8 min on 4 vCPUs (Intel Xeon).", "HSE06 single point with band energies, with its SCF unconverged, 2 runs (22 atoms, 12 k-points, bands at 12 k-points, spin-polarised): 3.4 to 5.4 min each on 32 vCPUs (Intel Xeon).", "Together these used 19 vCPU-hours."]}}